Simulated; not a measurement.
{"material": "amorphous Ti₂Y₂O₇ on GaN", "family": "amorphous insulators on GaN and silicon carbide", "design": {"channel": "GaN", "host": "Y", "guest": "Ti", "share": 0.5, "nitrogen": 0}, "what": "one cell of amorphous Ti₂Y₂O₇", "formula": "Ti18Y18O63", "method": "Quenched from the melt with the learned potential PET-MAD, which also gave the vibrations, and relaxed with its cell in r²SCAN (our DFT code). The gap with vibrations is from one snapshot, so its difference from the gap at rest is noisy. A gap is at Γ. It passes over one filled level for every 20 anions, and up to as many empty ones that are spread over fewer than ten atoms. The optical permittivity is from r²SCAN in VASP.", "check_against_measurements": {"summary": "Barriers for holes were compared with 18 photoemission values from three groups, mostly of simple oxides on GaN. A change of insulator within one group's values was 0.63 eV off, against 1.03 eV for predicting no change, but among the metal oxides alone it was hardly better than predicting no change. Barriers for electrons failed the same check (1.6 eV off, no better than no change), and oxynitrides, the interface's own dipole and the other properties are unchecked.", "properties": {"barrier for holes": {"bar": "missed, with an error in a change of 0.63 eV, where 0.5 was allowed and predicting no change gives 1.03", "least_change_taken_as_resolved": "0.65 eV"}}, "failed": {"barrier for electrons": "an error in a change of 1.63 eV, against a bar of 0.50 and 1.60 for predicting no change"}}, "known_limit": "Against 12 measured cases on GaN and SiC, ten of this method's conduction edges were within about 0.8 eV, as often high as low. MgO's was about 3 eV too low, and that of an oxide of Al and Ti 1.5 eV too high. So a change in the barrier for electrons between insulators was no better than predicting none.", "caveats": ["By our own rule, a cell is partly crystallised if its cations' strongest Bragg peak is over half a perfect crystal's. Glassy ones have 0.15 to 0.4 of it, and some lie between.", "The hybrid's gaps of these glasses can miss those of real films by about 2 eV either way. Silica's is 9.9 eV against a measured 8.9 (Afanas'ev and Stesmans, 2000), and MgO's barriers on GaN are 2.3 eV for holes and 0.1 for electrons, against a measured 1.2 and 2.8 (Supardan and colleagues, 2019)."], "quench_ps": 13.8, "partly_crystallised": false, "density_g_cm3": 4.237, "optical_permittivity_zz": 4.013, "gap_ev": {"r2scan": 3.655, "hse06": 4.876, "dielectric_dependent_pbe0": 5.637, "dielectric_dependent_pbe0_with_vibrations": 5.28}, "cations": {"Ti": {"anions_around": 5.333, "median_bond_angstrom": 1.916}, "Y": {"anions_around": 6.833, "median_bond_angstrom": 2.313}}, "largest_force_left_ev_angstrom": 0.031, "structure_from_learned_potential": {"lattice_angstrom": [[11.079, 0.0, 0.0], [0.0, 11.079, 0.0], [0.0, 0.0, 11.079]], "sites_fractional": [["O", 0.4198, 0.0999, 0.9801], ["Y", 0.8562, 0.5941, 0.743], ["O", 0.592, 0.0131, 0.2779], ["O", 0.1556, 0.1056, 0.0656], ["Y", 0.0861, 0.7234, 0.2662], ["Y", 0.1223, 0.9594, 0.7737], ["O", 0.3763, 0.2588, 0.5079], ["Y", 0.8681, 0.0636, 0.0035], ["O", 0.2788, 0.5664, 0.6026], ["O", 0.6552, 0.5204, 0.3384], ["Ti", 0.9378, 0.6996, 0.4999], ["O", 0.9371, 0.383, 0.3941], ["O", 0.7676, 0.7742, 0.8347], ["O", 0.1656, 0.0162, 0.5867], ["O", 0.015, 0.3062, 0.6273], ["Ti", 0.0593, 0.5243, 0.0245], ["Ti", 0.1604, 0.9312, 0.0819], ["Ti", 0.2481, 0.5689, 0.4261], ["O", 0.4242, 0.0438, 0.711], ["Ti", 0.4064, 0.4122, 0.5713], ["O", 0.5782, 0.0712, 0.51], ["O", 0.0681, 0.3618, 0.0882], ["Y", 0.7318, 0.8495, 0.2671], ["Ti", 0.2328, 0.877, 0.5149], ["O", 0.769, 0.3975, 0.7145], ["O", 0.0903, 0.8628, 0.425], ["O", 0.3667, 0.0488, 0.2084], ["O", 0.6618, 0.575, 0.8391], ["O", 0.2658, 0.619, 0.8268], ["Y", 0.4164, 0.8617, 0.2844], ["Y", 0.8614, 0.2157, 0.7198], ["O", 0.2376, 0.8084, 0.6666], ["Ti", 0.1912, 0.4984, 0.7447], ["O", 0.0764, 0.6171, 0.4483], ["O", 0.962, 0.2091, 0.9026], ["O", 0.688, 0.6582, 0.6257], ["O", 0.2124, 0.5792, 0.0439], ["O", 0.9854, 0.6177, 0.1379], ["O", 0.4858, 0.2784, 0.1362], ["Y", 0.3296, 0.4417, 0.1343], ["Y", 0.453, 0.1787, 0.3421], ["Ti", 0.317, 0.1647, 0.0998], ["Ti", 0.6212, 0.7433, 0.7481], ["O", 0.4074, 0.499, 0.4259], ["O", 0.1109, 0.4122, 0.8685], ["O", 0.0958, 0.167, 0.4053], ["Y", 0.357, 0.7258, 0.0018], ["O", 0.4777, 0.78, 0.6061], ["Ti", 0.5032, 0.96, 0.605], ["Y", 0.5578, 0.6318, 0.4802], ["O", 0.6552, 0.9033, 0.6864], ["O", 0.9488, 0.9159, 0.8826], ["O", 0.5533, 0.3331, 0.8672], ["O", 0.7016, 0.1747, 0.0427], ["O", 0.574, 0.7624, 0.3443], ["O", 0.2883, 0.2978, 0.9861], ["O", 0.2906, 0.7307, 0.4052], ["Y", 0.1905, 0.2167, 0.5781], ["Ti", 0.7052, 0.108, 0.4104], ["O", 0.2985, 0.3603, 0.7056], ["O", 0.2047, 0.5223, 0.2737], ["O", 0.8838, 0.7524, 0.3591], ["Ti", 0.1145, 0.2627, 0.9361], ["O", 0.7692, 0.0624, 0.8278], ["O", 0.4809, 0.8415, 0.0973], ["O", 0.2864, 0.2717, 0.2374], ["O", 0.2423, 0.8209, 0.1743], ["Ti", 0.6118, 0.45, 0.7546], ["Y", 0.7441, 0.3833, 0.457], ["O", 0.9151, 0.7846, 0.6382], ["O", 0.9381, 0.025, 0.6684], ["O", 0.8257, 0.0064, 0.3542], ["O", 0.688, 0.4366, 0.0914], ["O", 0.7554, 0.9228, 0.0791], ["Y", 0.8735, 0.7526, 0.0148], ["O", 0.8679, 0.5496, 0.5363], ["Ti", 0.8261, 0.9259, 0.7552], ["O", 0.4706, 0.579, 0.1232], ["Y", 0.3848, 0.2057, 0.822], ["O", 0.6464, 0.2468, 0.3461], ["O", 0.5733, 0.3902, 0.5793], ["O", 0.7295, 0.6862, 0.1392], ["O", 0.0499, 0.542, 0.6768], ["O", 0.1702, 0.4015, 0.4739], ["Y", 0.9835, 0.0274, 0.4707], ["Ti", 0.3641, 0.689, 0.7058], ["Y", 0.5693, 0.0102, 0.0779], ["Ti", 0.0153, 0.443, 0.5294], ["O", 0.3737, 0.9559, 0.4669], ["Ti", 0.6107, 0.3073, 0.0338], ["O", 0.4674, 0.7458, 0.8329], ["O", 0.8026, 0.1875, 0.5216], ["O", 0.1843, 0.1554, 0.8076], ["O", 0.4764, 0.5484, 0.6871], ["O", 0.2112, 0.8762, 0.9396], ["Ti", 0.6309, 0.566, 0.1795], ["O", 0.0121, 0.8788, 0.1236], ["Y", 0.098, 0.3239, 0.2907], ["O", 0.959, 0.6026, 0.9111]]}, "structure_after_r2scan": {"lattice_angstrom": [[11.098, 0.106, -0.111], [0.106, 10.935, -0.106], [-0.111, -0.106, 11.209]], "sites_fractional": [["O", 0.4185, 0.0959, 0.9802], ["Y", 0.8555, 0.5925, 0.7407], ["O", 0.5929, 0.0155, 0.2794], ["O", 0.1575, 0.1094, 0.0669], ["Y", 0.0858, 0.7289, 0.2688], ["Y", 0.1189, 0.9582, 0.7734], ["O", 0.3821, 0.2604, 0.5041], ["Y", 0.8644, 0.0617, 0.9989], ["O", 0.2778, 0.5647, 0.6039], ["O", 0.6543, 0.5215, 0.3393], ["Ti", 0.9323, 0.6937, 0.4992], ["O", 0.9376, 0.3775, 0.3921], ["O", 0.767, 0.7731, 0.8322], ["O", 0.1617, 0.0194, 0.5911], ["O", 0.0185, 0.2941, 0.62], ["Ti", 0.061, 0.5271, 0.0229], ["Ti", 0.1584, 0.9326, 0.0826], ["Ti", 0.2456, 0.5698, 0.4286], ["O", 0.422, 0.0535, 0.7035], ["Ti", 0.409, 0.4137, 0.5733], ["O", 0.5827, 0.066, 0.5106], ["O", 0.0703, 0.3658, 0.0867], ["Y", 0.7302, 0.8475, 0.2678], ["Ti", 0.2321, 0.8808, 0.5145], ["O", 0.7715, 0.3962, 0.7162], ["O", 0.0958, 0.8765, 0.4172], ["O", 0.3702, 0.0507, 0.2072], ["O", 0.6629, 0.5767, 0.84], ["O", 0.2655, 0.62, 0.8265], ["Y", 0.4141, 0.8652, 0.2858], ["Y", 0.864, 0.2125, 0.7201], ["O", 0.2339, 0.8096, 0.6658], ["Ti", 0.192, 0.4953, 0.7457], ["O", 0.0766, 0.6245, 0.452], ["O", 0.9622, 0.2064, 0.9032], ["O", 0.682, 0.652, 0.6267], ["O", 0.2147, 0.5817, 0.0436], ["O", 0.9872, 0.6247, 0.1342], ["O", 0.488, 0.2787, 0.1359], ["Y", 0.3289, 0.4452, 0.1377], ["Y", 0.4557, 0.1869, 0.3364], ["Ti", 0.3177, 0.1657, 0.0984], ["Ti", 0.6167, 0.7406, 0.749], ["O", 0.4056, 0.4979, 0.4281], ["O", 0.1146, 0.4106, 0.8671], ["O", 0.1047, 0.1655, 0.3983], ["Y", 0.3573, 0.7264, 0.0025], ["O", 0.4722, 0.7791, 0.6094], ["Ti", 0.5028, 0.9613, 0.6037], ["Y", 0.5529, 0.6341, 0.4782], ["O", 0.6504, 0.9012, 0.6883], ["O", 0.9461, 0.9124, 0.8792], ["O", 0.5534, 0.3347, 0.869], ["O", 0.6981, 0.1711, 0.0397], ["O", 0.5747, 0.7698, 0.3523], ["O", 0.2896, 0.3001, 0.9896], ["O", 0.2912, 0.7311, 0.4069], ["Y", 0.2029, 0.2129, 0.5695], ["Ti", 0.7041, 0.1052, 0.4105], ["O", 0.3001, 0.3566, 0.7032], ["O", 0.2004, 0.525, 0.2757], ["O", 0.8857, 0.7518, 0.3582], ["Ti", 0.1146, 0.2603, 0.9359], ["O", 0.7695, 0.0644, 0.8223], ["O", 0.4817, 0.8393, 0.1029], ["O", 0.2892, 0.2758, 0.2368], ["O", 0.2414, 0.8216, 0.1748], ["Ti", 0.6133, 0.4488, 0.7561], ["Y", 0.7451, 0.3829, 0.4587], ["O", 0.9087, 0.7795, 0.6374], ["O", 0.9375, 0.0201, 0.6682], ["O", 0.8269, 0.0048, 0.3553], ["O", 0.6948, 0.4312, 0.0939], ["O", 0.7548, 0.922, 0.0799], ["Y", 0.8692, 0.7518, 0.0145], ["O", 0.8669, 0.5438, 0.5356], ["Ti", 0.8255, 0.9219, 0.7517], ["O", 0.4738, 0.5761, 0.1242], ["Y", 0.385, 0.2077, 0.8278], ["O", 0.647, 0.2479, 0.3477], ["O", 0.5765, 0.3938, 0.5798], ["O", 0.7294, 0.6832, 0.1409], ["O", 0.0493, 0.536, 0.6752], ["O", 0.1695, 0.401, 0.4719], ["Y", 0.9832, 0.0397, 0.4718], ["Ti", 0.3604, 0.6907, 0.7083], ["Y", 0.568, 0.0094, 0.0817], ["Ti", 0.0162, 0.4331, 0.5294], ["O", 0.3709, 0.9588, 0.4689], ["Ti", 0.6092, 0.3072, 0.0334], ["O", 0.4648, 0.7489, 0.8347], ["O", 0.8052, 0.1866, 0.5213], ["O", 0.1863, 0.1534, 0.8152], ["O", 0.4745, 0.5469, 0.6943], ["O", 0.2086, 0.8764, 0.9413], ["Ti", 0.634, 0.5619, 0.1806], ["O", 0.0096, 0.8859, 0.1184], ["Y", 0.0987, 0.3247, 0.287], ["O", 0.9583, 0.6007, 0.9093]]}, "run_times": ["r²SCAN and HSE06 on the channel's crystal in our DFT code (4 atoms): 11 s on 16 vCPUs (Intel Xeon).", "melt, quench and vibrations of the glass with PET-MAD, 6 runs (99 atoms): 2,020 to 2,360 s each on 4 vCPUs (AMD EPYC).", "r²SCAN relaxation of the glass in our DFT code, 6 runs (99 atoms): 101 to 805 s each on 16 vCPUs (AMD EPYC, Intel Xeon).", "levels of the glass in our DFT code, once with HSE06 and twice with dielectric-dependent PBE0, 6 runs (99 atoms): 215 to 1,195 s each on 16 vCPUs (AMD EPYC, Intel Xeon).", "melt and quench of the insulator on the channel with PET-MAD, 10 runs (287 atoms): 691 to 1,631 s each on 16 vCPUs (AMD EPYC, Intel Xeon).", "r²SCAN relaxation of the stack in our DFT code, 10 runs (377 atoms): 365 to 616 s each on 16 vCPUs (AMD EPYC, Intel Xeon)."]}